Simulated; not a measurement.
{"formula": "Cs2ThPuS4", "space_group": "P2/m", "property": "electric field gradients and quadrupole couplings", "method": {"name": "r²SCAN+rVV10", "program": "dft", "known_error": "In our tests on 74 crystals, none a known magnet or with a U, 83 quadrupole couplings lay typically 10% from the measured ones, but small ones can be far off, and in four salts with nearly degenerate d orbitals Fe's Mössbauer splittings were mostly 1.6 to 3 times too large."}, "notes": ["The gradients are for atoms at rest. Vzz is the tensor's principal value of largest size. A coupling is the size of eQVzz/h, for the isotope's tabulated quadrupole moment Q (Stone, IAEA, INDC(NDS)-0833, 2021). A site's number counts its element's sites in the structure's order.", "Spin–orbit coupling is left out, which can move the gradients at and beside Th and Pu. In our tests it moved some heavy elements' by next to nothing, and Bi's in Bi₂Se₃ by over half.", "We haven't compared a gradient at Th with measurement, so the known error doesn't cover it.", "The gradients are those of the magnetic state, whose order, uneven filling of the orbitals or slight distortion can give a site a gradient or an asymmetry that the structure's symmetry forbids. Where it makes a site's atoms differ, the largest is given. An NQR line leaves out the hyperfine field of that order, which would split it.", "The remaining notes are on the crystal's structure and ground state.", "A partly filled 5f shell has several states in r²SCAN, and a calculation can end in one that is up to 0.1 eV per atom above the lowest, with another gap and another ranking of the magnetic orders. In our tests, r²SCAN's volumes for metals with moments on plutonium ran from 6% too small to 10% too large.", "The ground state's moments on plutonium are the spins alone, without the orbital moments that spin–orbit coupling brings. The real moments on plutonium, and their order, may be quite different, and in many such metals they vanish.", "DFT can miss strong correlation in the 5f bands of plutonium, so the real states at the Fermi level may be quite different.", "r²SCAN+rVV10 can give a metal moments that are too large, or that the real one lacks, and can choose the wrong order."], "caution": "Some of these results are doubtful; see the notes after them.", "structure": {"cell": {"a": 7.244, "b": 4.185, "c": 8.391, "beta": 106.66}, "sites": [["Cs", "1a", 0, 0, 0], ["Cs", "1e", 0.5, 0.5, 0], ["Th", "1f", 0, 0.5, 0.5], ["Pu", "1g", 0.5, 0, 0.5], ["S", "2m", 0.2245, 0, 0.6883], ["S", "2n", 0.2634, 0.5, 0.3139]], "relaxed_in": "r²SCAN+rVV10", "starting_structure": "a calculated one from the Alexandria database"}, "values": {"sites": {"Cs1": {"Vzz_1e21_V_per_m2": -15.8, "asymmetry": 0.11, "isotope": "133Cs", "quadrupole_coupling_size_MHz": 1.31, "highest_NQR_line_MHz": 0.281}, "Cs2": {"Vzz_1e21_V_per_m2": -14.4, "asymmetry": 0.06, "isotope": "133Cs", "quadrupole_coupling_size_MHz": 1.19, "highest_NQR_line_MHz": 0.255}, "Th": {"Vzz_1e21_V_per_m2": 15.7, "asymmetry": 0.61, "isotope": "229Th", "quadrupole_coupling_size_MHz": 1179, "highest_NQR_line_MHz": 332}, "Pu": {"Vzz_1e21_V_per_m2": null}, "S1": {"Vzz_1e21_V_per_m2": 0.18, "asymmetry": 0.41, "Vzz_axis": "at 52° to its shortest bond (to Th)", "isotope": "33S", "quadrupole_coupling_size_MHz": 0.304, "highest_NQR_line_MHz": 0.156}, "S2": {"Vzz_1e21_V_per_m2": -0.63, "asymmetry": 0.44, "Vzz_axis": "towards a neighbouring Th", "isotope": "33S", "quadrupole_coupling_size_MHz": 1.05, "highest_NQR_line_MHz": 0.542}}}, "ground_state": {"method": "r²SCAN+rVV10", "program": "dft", "energy_above_hull_meV_per_atom": 26, "magnetic_order": "antiferromagnetic"}, "notes_on_the_results": {"notes": ["In 10²¹ V/m², Vzz comes out as +19.5 (asymmetry 0.96) at Pu. That isn't given as a value, since the f shell may be partly filled, and this calculation can't be relied on for which of its orbitals are filled.", "By Löwdin's projections, S1's p orbital along the axis of Vzz holds 1.54 electrons, and the two across it 1.55 each on average; S2's p orbital along the axis of Vzz holds 1.54 electrons, and the two across it 1.55 each on average. These counts move charge from anions to cations, so they compare only between sites with like neighbours, and to about 0.03 electron. In our tests an imbalance of under 0.2 electron followed the gradient poorly.", "At Cs1, Cs2 and Th, a coarser mesh of k-points may change the gradient by up to a quarter, or by 0.04 × 10²¹ V/m² where it is small.", "Where the asymmetry is near 1, Vzz's sign and axis say little.", "The remaining notes are on the crystal's structure and ground state.", "Spin–orbit coupling takes the ground state's density of states at the Fermi level from 0.40 to 0.66 per eV per atom. So large a change may come from a sharp peak, and is then unreliable."]}, "run_times": {"this_property": ["r²SCAN+rVV10 single point with electric field gradients, 2 runs (16 atoms, spin-polarised): 3.9 min (192 k-points) and 7.6 min (420 k-points) on 16 vCPUs (Intel Xeon).", "r²SCAN+rVV10 single point (16 atoms, 180 k-points, spin-polarised): 3.2 min on 16 vCPUs (Intel Xeon).", "Together these used 3.9 vCPU-hours."]}}